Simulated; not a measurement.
{"formula": "Cs3WH7", "space_group": "Fmm2", "property": "refractive index and optical absorption", "method": {"name": "r²SCAN by independent particles, moved to HSE06's gap, without excitons, local fields, phonons or spin–orbit coupling", "program": "dft", "known_error": "We have no test on magnets, and in our tests on 54 other crystals with direct gaps over 1.2 eV, it missed the refractive index measured below the gap by 3% on average."}, "notes": ["In a magnet one shift for all transitions is crude, and those within an ion's own shell, which colour many such crystals, are missing. If p, d or f levels of W form a band edge, spin–orbit coupling mixes them, which can brighten a weak or forbidden transition, though not one that parity forbids.", "Spin–orbit coupling, which is left out, may change the gap and this spectrum.", "The onsets share the error of HSE06's gap. In our one test on a magnet of a 4d or 5d metal HSE06's gap was about 2 eV wider than the measured one, and in 44 magnetic insulators of 3d metals it missed by 0.7 eV on average.", "The remaining notes are on the crystal's structure and ground state.", "The magnetic orders were compared without spin–orbit coupling, which is strong on W, and can change which is lowest.", "r²SCAN can choose the wrong magnetic order, or give one to a crystal that really has none."], "caution": "The crystal's structure or ground state is in some doubt; see the notes after the results.", "values": {"refractive_index_at_long_wavelengths": 1.82, "electronic_permittivity": 3.33, "refractive_index_at_589_nm": 1.88, "refractive_index_at_589_nm_by_polarisation": {"along a": 1.88, "along b": 1.89, "along c": 1.87}, "birefringence_at_long_wavelengths": 0.013, "birefringence_at_589_nm": 0.021, "abbe_number": null, "onset_of_direct_absorption_at_1_per_μm_eV": 2.79, "onset_above_band_gap_eV": 0.23, "onset_of_direct_absorption_at_10_per_μm_eV": 4.15, "direct_absorption_at_589_nm_per_μm": 0, "efficiency_of_an_ideal_solar_cell_0.5_μm_thick_by_direct_absorption_percent": 4.1}, "structure": {"cell": {"a": 9.344, "b": 9.833, "c": 9.101}, "sites": [["Cs", "4a", 0, 0, 0], ["Cs", "8b", 0.25, 0.25, 0.2349], ["W", "4a", 0, 0, 0.4792], ["H", "4a", 0, 0, 0.6784], ["H", "8c", 0, 0.1894, 0.4789], ["H", "8d", 0.1092, 0, 0.3191], ["H", "8d", 0.1849, 0, 0.5358]], "relaxed_in": "r²SCAN", "starting_structure": "a calculated one from the Alexandria database"}, "ground_state": {"method": "r²SCAN", "program": "dft", "energy_above_hull_meV_per_atom": 57, "magnetic_order": "antiferromagnetic"}, "notes_on_the_results": {"notes": ["Every transition is moved up by 0.77 eV, which makes the least direct gap 2.61 eV, as in HSE06. The band gap in HSE06 is 2.56 eV, and without phonons nothing is absorbed between the two.", "The transition across r²SCAN's least direct gap is forbidden or nearly so: its Kane energy 2|p|²/m is under 0.01 eV. No transition at that point up to 3.0 eV higher has a mean Kane energy of 1 eV.", "The polarisations' onsets lie close together: their spread, from where one reaches 1 per μm to where all do, is 0.02 eV.", "Up to 10 eV, the mean ε₂, smoothed by 0.1 eV, has peaks of 0.45 at 2.9 eV, 1.6 at 4.9 eV, 4.3 at 6.8 eV and 4.1 at 7.5 eV.", "The mean index rises by 0.0575 from 656 to 486 nm, for an Abbe number of 15.3, which doesn't count, since the crystal absorbs at or near those wavelengths.", "Sunlight (AM1.5G) offers 5.5 mA/cm² above the band gap of 2.56 eV, of which a film 500 nm thick on a mirror, with no reflection at its front, absorbs 2.0 by direct transitions. With only the radiative loss of a perfect absorber with that gap, a film's efficiency would be 4.1%.", "The remaining notes are on the crystal's structure and ground state.", "Without a U, the gap in r²SCAN of a compound with moments on an open d shell can be several times too narrow."]}, "run_times": {"this_property": ["HSE06 single point with band energies (22 atoms, 3×3×3 k-mesh, bands at 5 k-points, spin-polarised): 25 s on 16 vCPUs (AMD EPYC).", "r²SCAN single point with independent-particle optics (22 atoms, 96 k-points, 48-point k-mesh for the optics, 140 bands, k·p interpolation between the k-points, spin-polarised): 57 s on 16 vCPUs (AMD EPYC).", "r²SCAN single point with independent-particle optics (22 atoms, 96 k-points, 1 k-point for the optics, 45 empty bands, spin-polarised): 21 s on 16 vCPUs (AMD EPYC).", "Together these used 27 vCPU-minutes."]}}